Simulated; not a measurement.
{"material": "amorphous SiO₂/largely crystalline HfO₂ with an oxide layer of 50% Dy and 50% In, at 3.6×10¹⁴ cations/cm²", "family": "thinner and thicker dipole layers between amorphous silica and largely crystalline hafnia", "design": {"dopant": "Dy", "codopant": "In", "share": 50, "cations": 4}, "added_cations_1e14_per_cm2": {"Dy": 1.81, "In": 1.81}, "method": "Learned potentials made this structure. NEP89 quenched the two films, and PET-MAD relaxed them, and then, with every mass set to 25 u, melted the middle of the stack at 5000 K, held it at 3200 K for 4.5 ps, cooled it to 1400 K in 9 ps and then to 100 K, and relaxed it. r²SCAN in our DFT code at 500 eV (PAW, Γ point, dipole correction) then relaxed it for up to 12 steps, towards 0.12 eV/Å. Atoms tagged 0 stayed where the potentials put them, and those tagged 2 moved as one body. The undoped stacks' and crystalline oxides' values were calculated beforehand in our DFT code, with the same PAW files. A threshold shift is the vacuum step of a blank, which is the same stack with a layer of HfO₂, less this stack's. The learned potential is poor for open 4f shells, so it melted Y in place of Dy, and only the DFT relaxation tells the two apart. There Dy is trivalent, with its 4f electrons held in the core, so their levels are left out of the gap. The blank's layer has as many cations as this one. What HSE06 adds to the blank is taken from a blank with eight. No cell was tested for whether bonds still join the silica to the hafnia.", "check_against_measurements": "At this dose the method failed its check. With La, Al and Y, mean shifts from the blank were 0.165 V off, where predicting no shift gives 0.166, though the three came out in the measured order. From the stack with no layer, which wasn't the check's zero, they were 0.05 V off. The measured values were interpolated or scaled from other doses, and the other elements and quantities are unchecked at this one. Measured with Dy alone, in other stacks: about −0.25 V from a 1 nm cap, of which an unknown share reached the interface (Van Elshocht et al., Journal of Vacuum Science and Technology B 27, 209, 2009). No measured shift was compared for In.", "limits": "There is no silicon channel, gate metal or fixed charge, and the layer was put at the interface by hand. The potentials have no explicit long-range electrostatics. PET-MAD's energies favour large dipoles more than r²SCAN's do, so it probably exaggerates differences between layers. The slab's free faces can set its gap. The melt's height is fixed by an assumed volume for each oxide, which the added thickness mostly repeats.", "note": "This is one small glass. Its step scatters from glass to glass by 0.6 to 1.2 V, depending on the layer, so only the mean of many is a prediction. A state's shares are as our DFT code divides it among the atoms, and another division would give other shares.", "caution": "Some of these results are doubtful; see the notes after them.", "zero_of_the_shifts": "The blank only adds HfO₂ to HfO₂, which should shift nothing, yet its vacuum step lies 0.21 ± 0.05 V from that of the stack with no layer, for an unknown cause. So the zero of these shifts is unsure by about that much, and those from the blank were mostly more negative than the measured ones. This layer's mean shift is negative from the blank and positive from the stack with no layer, so the calculation doesn't show which way it moves a threshold.", "threshold_shift_of_all_cells_V": {"mean": -0.118, "standard_error": 0.064, "cells": 128, "mean_from_the_stack_with_no_layer": 0.095}, "r2SCAN": {"vacuum_step_hafnia_less_silica_eV": -1.893, "slab_gap_eV": 3.713, "highest_filled_state_shares": {"O": 0.96, "Si": 0.03, "Hf": 0.0, "Dy": 0.01, "In": 0.0}, "lowest_empty_state_shares": {"O": 0.48, "Si": 0.0, "Hf": 0.49, "Dy": 0.0, "In": 0.02}, "threshold_shift_V": 0.833, "largest_force_left_eV_per_angstrom": 0.103, "dopants": {"Dy": {"effective_coordination_number": 4.97, "oxygen_bond_angstrom": 2.233, "share_of_its_oxygens_on_Si": 0.56, "share_of_its_oxygens_on_Hf": 0.44}, "In": {"effective_coordination_number": 4.37, "oxygen_bond_angstrom": 2.098, "share_of_its_oxygens_on_Si": 0.67, "share_of_its_oxygens_on_Hf": 0.67}}, "Si_O_Si_bridges": 38, "oxygens_on_one_Si": 20, "O_O_bonds": 0}, "structure_from_the_learned_potentials": {"cell_angstrom": [10.5, 10.5, 28.0], "elements": "O O Si O O O O Si Si O O Si O O O Si O O Si Si Si O O Si O O O Si O O Si Si O O O O O Si Si O O O Si Si O O Si O O Si O O O O O O O O O Si O Si Si O O O O Si Si O O Si Hf O O O Hf Hf O O O Hf O Hf O Hf Hf O O Hf Hf O O O O Hf O O O O Hf Hf O Hf Hf O O O O O O O O O Hf Hf Hf Hf O O O O O Hf O O Hf O O O O Hf O O O Hf Hf O O O Hf O O O O Dy O O Dy O In In O O", "tags": "1000101110101100011011011111001100111011010100010001010111100101000010001122121211112122222221222112121221121122111212221221111111121222112212211111111111", "positions_angstrom": [[9.676, 4.131, 13.756], [0.514, 7.755, 8.137], [7.578, 5.099, 6.175], [5.448, 2.96, 7.53], [0.803, 0.266, 10.827], [6.96, 9.418, 5.958], [8.328, 5.373, 11.858], [8.161, 4.33, 13.125], [3.526, 10.498, 9.507], [1.35, 4.02, 5.591], [6.827, 7.473, 15.072], [0.034, 3.964, 6.575], [10.11, 2.584, 10.668], [5.038, 9.067, 14.088], [3.249, 5.728, 5.821], [6.077, 6.374, 8.429], [7.47, 6.648, 5.602], [9.75, 6.18, 9.731], [9.935, 1.007, 10.359], [3.808, 7.034, 6.585], [8.236, 9.303, 11.682], [8.859, 0.249, 11.3], [5.039, 7.69, 5.757], [0.212, 10.462, 16.993], [2.45, 4.159, 11.748], [7.086, 9.133, 10.54], [5.978, 1.019, 10.683], [5.442, 5.99, 11.446], [6.71, 7.757, 7.862], [0.316, 5.029, 7.767], [6.212, 10.25, 9.747], [3.47, 7.182, 15.685], [4.504, 6.445, 7.959], [2.979, 3.756, 7.662], [9.176, 7.974, 11.523], [3.238, 0.04, 11.103], [7.631, 2.902, 12.702], [4.164, 3.02, 8.486], [9.465, 6.402, 11.297], [2.016, 0.28, 13.373], [4.05, 3.232, 5.338], [1.915, 5.778, 9.563], [5.555, 2.891, 5.923], [1.868, 10.135, 11.894], [9.461, 0.794, 8.769], [3.743, 1.508, 8.895], [9.966, 0.881, 7.24], [4.806, 9.53, 9.373], [0.534, 10.145, 6.927], [2.902, 4.169, 6.071], [2.411, 9.718, 8.667], [6.2, 6.115, 10.02], [6.595, 4.036, 5.411], [5.346, 4.576, 12.26], [0.008, 2.388, 6.963], [9.57, 0.947, 17.627], [6.009, 7.13, 12.449], [3.853, 6.273, 11.157], [0.335, 5.932, 12.061], [0.559, 6.25, 8.778], [9.084, 4.483, 6.01], [5.647, 7.6, 13.938], [1.488, 8.949, 7.581], [4.138, 3.995, 9.81], [8.576, 0.774, 6.43], [6.12, 1.372, 5.748], [6.996, 5.216, 7.711], [7.029, 0.372, 6.684], [3.022, 5.046, 10.48], [2.605, 8.134, 6.695], [6.599, 0.377, 8.309], [6.583, 7.89, 6.238], [2.648, 1.387, 14.834], [2.265, 7.946, 15.009], [6.484, 5.701, 22.653], [1.565, 0.453, 20.847], [2.706, 4.063, 17.764], [2.676, 9.2, 21.129], [1.673, 0.681, 16.822], [9.342, 3.951, 20.649], [7.496, 10.163, 16.289], [0.529, 4.083, 15.326], [10.173, 9.928, 15.557], [9.65, 4.269, 18.487], [4.042, 2.203, 22.618], [1.017, 7.274, 13.539], [0.089, 0.449, 22.235], [4.095, 0.453, 20.653], [9.29, 2.202, 22.609], [2.679, 2.202, 21.138], [7.926, 5.7, 21.126], [9.289, 5.705, 22.605], [6.485, 9.196, 22.654], [3.177, 2.357, 18.771], [1.233, 2.201, 22.662], [5.34, 0.447, 22.238], [4.092, 3.95, 20.654], [3.078, 9.134, 18.946], [9.783, 7.366, 14.339], [6.811, 3.948, 20.847], [3.824, 7.185, 18.542], [5.339, 7.447, 22.232], [4.455, 6.506, 14.506], [5.34, 3.948, 22.239], [7.928, 2.199, 21.131], [7.887, 5.337, 18.898], [2.63, 5.655, 19.083], [1.562, 3.95, 20.848], [9.207, 4.53, 16.457], [8.605, 7.382, 16.824], [9.339, 7.449, 20.642], [6.812, 0.449, 20.844], [0.826, 3.665, 17.462], [2.814, 3.468, 15.856], [7.682, 0.447, 18.189], [0.087, 3.95, 22.237], [8.622, 8.808, 15.046], [2.676, 5.702, 21.132], [1.232, 5.703, 22.656], [9.344, 0.454, 20.647], [6.269, 4.38, 16.819], [4.09, 7.448, 20.648], [6.484, 2.197, 22.658], [7.571, 5.692, 16.071], [1.61, 5.436, 14.402], [7.59, 2.445, 18.928], [3.602, 0.44, 18.178], [5.293, 5.917, 18.796], [4.014, 0.635, 16.161], [4.387, 8.104, 16.72], [7.298, 5.014, 14.292], [0.087, 7.45, 22.229], [3.132, 6.016, 16.775], [1.559, 7.451, 20.837], [4.042, 9.198, 22.604], [7.926, 9.199, 21.124], [6.238, 4.214, 18.74], [0.339, 9.127, 17.967], [6.81, 7.45, 20.836], [1.234, 9.197, 22.654], [9.57, 7.773, 18.502], [9.291, 9.201, 22.599], [4.04, 5.703, 22.609], [4.11, 2.302, 13.753], [8.093, 9.172, 19.019], [5.693, 2.362, 12.184], [1.561, 8.574, 12.147], [5.592, 0.209, 18.113], [3.557, 4.398, 13.797], [1.2, 2.706, 14.069], [5.525, 9.785, 15.953], [0.484, 3.606, 12.147], [10.447, 5.959, 18.67], [7.901, 9.375, 13.269]]}, "structure_after_r2SCAN": {"cell_angstrom": [10.5, 10.5, 28.0], "elements": "O O Si O O O O Si Si O O Si O O O Si O O Si Si Si O O Si O O O Si O O Si Si O O O O O Si Si O O O Si Si O O Si O O Si O O O O O O O O O Si O Si Si O O O O Si Si O O Si Hf O O O Hf Hf O O O Hf O Hf O Hf Hf O O Hf Hf O O O O Hf O O O O Hf Hf O Hf Hf O O O O O O O O O Hf Hf Hf Hf O O O O O Hf O O Hf O O O O Hf O O O Hf Hf O O O Hf O O O O Dy O O Dy O In In O O", "tags": "1000101110101100011011011111001100111011010100010001010111100101000010001122121211112122222221222112121221121122111212221221111111121222112212211111111111", "positions_angstrom": [[9.511, 4.235, 13.719], [0.514, 7.755, 8.137], [7.578, 5.099, 6.175], [5.448, 2.96, 7.53], [0.945, 0.74, 10.73], [6.96, 9.418, 5.958], [8.257, 5.431, 11.759], [7.999, 4.511, 13.107], [3.522, 10.5, 9.511], [1.35, 4.02, 5.591], [6.651, 7.971, 14.937], [0.034, 3.964, 6.575], [9.905, 2.788, 10.63], [4.931, 9.568, 13.842], [3.249, 5.728, 5.821], [6.077, 6.374, 8.429], [7.47, 6.648, 5.602], [9.74, 6.229, 9.717], [9.942, 1.198, 10.31], [3.808, 7.034, 6.585], [8.251, 9.442, 11.633], [9.051, 0.294, 11.302], [5.039, 7.69, 5.757], [0.105, 11.054, 16.769], [2.411, 4.366, 11.733], [7.164, 9.259, 10.463], [5.991, 1.122, 10.703], [5.381, 6.269, 11.406], [6.71, 7.757, 7.862], [0.316, 5.029, 7.767], [6.203, 10.351, 9.767], [3.334, 7.719, 15.5], [4.504, 6.445, 7.959], [2.979, 3.756, 7.662], [9.104, 8.041, 11.57], [3.256, 0.058, 11.108], [7.308, 3.122, 12.802], [4.164, 3.02, 8.486], [9.382, 6.488, 11.257], [1.972, 0.618, 13.293], [4.05, 3.232, 5.338], [1.92, 5.79, 9.51], [5.555, 2.891, 5.923], [1.819, 10.422, 11.846], [9.461, 0.794, 8.769], [3.743, 1.508, 8.895], [9.966, 0.881, 7.24], [4.824, 9.565, 9.417], [0.534, 10.145, 6.927], [2.902, 4.169, 6.071], [2.411, 9.718, 8.667], [6.213, 6.189, 10.021], [6.595, 4.036, 5.411], [5.241, 4.927, 12.299], [0.008, 2.388, 6.963], [9.471, 1.583, 17.343], [5.897, 7.509, 12.305], [3.819, 6.469, 10.97], [0.243, 6.091, 12.077], [0.559, 6.25, 8.778], [9.084, 4.483, 6.01], [5.515, 8.083, 13.755], [1.488, 8.949, 7.581], [4.151, 3.983, 9.85], [8.576, 0.774, 6.43], [6.12, 1.372, 5.748], [6.996, 5.216, 7.711], [7.029, 0.372, 6.684], [3.046, 5.14, 10.444], [2.605, 8.134, 6.695], [6.599, 0.377, 8.309], [6.583, 7.89, 6.238], [2.554, 1.788, 14.715], [2.06, 8.382, 14.843], [6.437, 6.449, 22.502], [1.518, 1.201, 20.696], [2.577, 4.723, 17.632], [2.629, 9.948, 20.978], [1.548, 1.294, 16.605], [9.294, 4.699, 20.497], [7.361, 10.708, 16.156], [0.378, 4.441, 15.254], [10.07, 10.475, 15.344], [9.518, 4.916, 18.347], [3.994, 2.951, 22.466], [0.769, 7.604, 13.48], [0.042, 1.197, 22.083], [4.048, 1.201, 20.502], [9.243, 2.95, 22.457], [2.632, 2.95, 20.987], [7.878, 6.448, 20.974], [9.241, 6.453, 22.453], [6.438, 9.944, 22.502], [3.081, 3.053, 18.677], [1.185, 2.949, 22.51], [5.293, 1.195, 22.087], [4.045, 4.698, 20.503], [3.054, 9.854, 18.795], [9.588, 7.736, 14.371], [6.764, 4.696, 20.695], [3.745, 7.877, 18.367], [5.292, 8.196, 22.08], [4.292, 7.026, 14.319], [5.292, 4.697, 22.088], [7.88, 2.948, 20.98], [7.797, 6.069, 18.768], [2.567, 6.373, 18.939], [1.515, 4.699, 20.697], [9.112, 5.118, 16.327], [8.429, 8.014, 16.72], [9.292, 8.197, 20.491], [6.765, 1.197, 20.693], [0.706, 4.259, 17.395], [2.748, 3.953, 15.808], [7.608, 1.158, 18.011], [0.04, 4.698, 22.086], [8.513, 9.317, 14.982], [2.628, 6.45, 20.98], [1.184, 6.451, 22.504], [9.296, 1.202, 20.495], [6.166, 5.027, 16.708], [4.043, 8.196, 20.496], [6.437, 2.945, 22.506], [7.489, 6.264, 15.889], [1.423, 5.831, 14.401], [7.634, 3.214, 18.77], [3.603, 1.152, 18.082], [5.251, 6.685, 18.655], [3.959, 1.147, 16.063], [4.23, 8.715, 16.489], [7.26, 5.458, 14.172], [0.04, 8.198, 22.078], [3.08, 6.58, 16.63], [1.511, 8.199, 20.686], [3.995, 9.946, 22.452], [7.878, 9.947, 20.972], [6.14, 4.963, 18.631], [0.224, 9.751, 17.78], [6.762, 8.198, 20.685], [1.186, 9.945, 22.502], [9.446, 8.417, 18.353], [9.244, 9.949, 22.448], [3.993, 6.451, 22.458], [4.033, 2.697, 13.67], [8.029, 9.912, 18.868], [5.444, 2.686, 11.971], [1.289, 8.924, 12.086], [5.56, 1.054, 18.028], [3.433, 4.786, 13.772], [1.214, 3.14, 13.956], [5.429, 10.326, 15.687], [0.385, 3.818, 12.066], [10.338, 6.62, 18.501], [7.793, 9.646, 13.166]]}, "notes_on_the_results": {"known_limit": "Where our DFT code holds a lanthanide's 4f shell in the core, it uses pslibrary's PAW files with an added f projector. That projector was set by agreement with VASP, so a repeat in VASP isn't wholly independent. "}, "run_times": ["melt and quench of 2 cells with the learned potential PET-MAD, 64 runs (154 atoms): 1,740 to 5,097 s each on 4 vCPUs (AMD EPYC, Intel Xeon).", "r²SCAN relaxation in our DFT code, 128 runs (154 atoms): 79 to 1,364 s each on 16 vCPUs (AMD EPYC, Intel Xeon).", "HSE06 single point in our DFT code, 4 runs (154 atoms): 399 to 471 s each on 16 vCPUs (AMD EPYC)."]}